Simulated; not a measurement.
{"formula": "SiP2O7", "space_group": "P2_1/c", "property": "spin–orbit splittings at the band edges", "method": {"name": "r²SCAN with spin–orbit coupling", "program": "dft", "known_error": "In our tests on 11 semiconductors with no atom heavier than tellurium, r²SCAN's split-off energies were typically 5% under the measured ones (in Carrier and Wei, arXiv:cond-mat/0403409), while its gaps are usually too narrow, and its spin splittings have had only one test against measurement (Sakano et al., arXiv:1205.3005)."}, "notes": ["The bands, and so the gap, were made self-consistent with spin–orbit coupling, with no atom moved.", "The crystal has an inversion, which with time reversal keeps every level twofold, so no band's spins are split.", "The remaining notes are on the crystal's structure and ground state.", "The gap in r²SCAN is typically 20 to 30% too narrow, by our tests."], "structure": {"cell": {"a": 4.729, "b": 12.032, "c": 9.08, "beta": 122.56}, "sites": [["Si", "4e", 0.0681, 0.1494, 0.3467], ["P", "4e", 0.3307, 0.6974, 0.5525], ["P", "4e", 0.5051, 0.5182, 0.804], ["O", "4e", 0.046, 0.7372, 0.5697], ["O", "4e", 0.1805, 0.0361, 0.2621], ["O", "4e", 0.2187, 0.5646, 0.1421], ["O", "4e", 0.2433, 0.6874, 0.3672], ["O", "4e", 0.3516, 0.2363, 0.3359], ["O", "4e", 0.3876, 0.1108, 0.5631], ["O", "4e", 0.4169, 0.5731, 0.6256]], "relaxed_in": "r²SCAN", "starting_structure": "a measured one from the Crystallography Open Database"}, "values": {"r²SCAN_gap_without_the_coupling_eV": 7.0, "r²SCAN_gap_with_the_coupling_eV": 7.0, "valence_top_at": "Γ", "conduction_bottom_at": "Γ", "valence_spin_splitting_meV": 0, "valence_spin_splitting_coefficient_α_eV_Å": 0, "conduction_spin_splitting_meV": 0, "conduction_spin_splitting_coefficient_α_eV_Å": 0}, "ground_state": {"method": "r²SCAN", "program": "dft", "energy_above_hull_meV_per_atom": 0, "magnetic_order": "none"}, "notes_on_the_results": {"notes": ["Without the coupling, neither edge is a threefold level that lies clear of the other bands, so no split-off energy is given."]}, "run_times": {"this_property": ["r²SCAN+SOC single point with band energies (40 atoms, 24 k-points, with a search for the band edges): 16 min on 16 vCPUs (AMD EPYC)."]}}